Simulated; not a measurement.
{"material": "amorphous Si₇₁H₁₆N₁₃ at 2.346 g/cm³", "family": "covalent amorphous films", "design": {"base": "Si", "second": "N", "second_percent": 13, "third": "H", "third_percent": 16, "fourth": null, "fourth_percent": 0, "packing": 99}, "nominal_atomic_percent": {"H": 16.0, "N": 13.0, "Si": 71.0}, "method": "One cell of this glass, which learned potentials quenched from the melt and DFT then relaxed. One cell's values scatter about the glass's. Springs hindered gas molecules from forming while it was hot, and where there is Si they also hinder any O from bonding to C or H. The density is an input. So fast a quench leaves far more dangling bonds than a real film has, and the composition may really crystallise or unmix. VASP then calculated the cells in r²SCAN+rVV10 at one k-point, without spin. A cell counts as relaxed if no force is over 0.15 eV/Å. A learned potential proposes how the ions follow a strain or a field, and directions in which it slides are pinned. That can leave one cell's modulus a fifth too high. The moduli are Voigt's averages, an upper bound. Neighbours are counted within 0.4 Å of the sum of their covalent radii but not across four-membered rings, and their means are over the atoms other than hydrogen. The mean bond length averages each kind of bond's median, and leaves out bonds to hydrogen. The formation energy is from the elements' crystals and molecules, whose runs had their own cutoff and k-meshes, with no correction. The electrons' responses are plain r²SCAN's. The spectrum is of independent electrons on a finer mesh, with the empty bands raised by HSE06's shift. The index is at 633 nm, from ε∞ in a finite field, with that spectrum's dispersion. A defect's absorption can pull a cell's index below √ε∞.", "check_against_measurements": {"summary": "Against measurements on deposited films, at their measured densities, this method's mean error, and its root-mean-square error in a change, were: Young's modulus 15% high and 31% (9 cases, and 4 with no value); index 31% high and 76% (10 cases, and 7 with no value); dielectric constant κ 4% low and 23% (13 cases, and 1 with no value). Over amorphous materials of all sorts, they were 1% high and 2% for 50 bond lengths, and 1% high and 13% for 53 coordination numbers. The index did no better than predicting no change. No formation energy or thermal conductivity was compared.", "properties": {"Young's modulus": {"bar": "missed, with an error in a change of 31%, against a bar of 22% and 143% for predicting no change", "least_change_taken_as_resolved": "37%"}, "dielectric constant κ": {"bar": "missed, with an error in a change of 23%, against a bar of 15% and 40% for predicting no change", "least_change_taken_as_resolved": "27%"}, "mean bond length": {"bar": "missed, with an error in a change of 2.7% among films, against a bar of 2% and 22% for predicting no change", "least_change_taken_as_resolved": "4%"}, "mean coordination number": {"bar": "missed, with an error in a change of 13% (15% among films), against a bar of 10% and 69% for predicting no change", "least_change_taken_as_resolved": "17%"}}, "failed": {"refractive index": "an error in a change of 76%, against a bar of 3.5% and 18% for predicting no change"}}, "atoms_in_the_cell": {"H": 18, "N": 14, "Si": 79}, "density_g_per_cm3": 2.346, "youngs_modulus_gpa": 119.521, "mean_coordination": 3.849, "mean_bond_length_angstrom": 2.207, "formation_energy_ev_per_atom": -0.034, "pressure_gpa": 1.615, "static_dielectric_constant": 12.198, "refractive_index": 3.826, "bulk_modulus_gpa": 78.771, "shear_modulus_gpa": 47.919, "electronic_dielectric_constant": 10.586, "hse06_gap_between_levels_at_gamma_ev": 1.355, "failures": [], "structure_from_the_learned_potential": {"cubic_cell_side_angstrom": 11.986, "positions_angstrom": {"H": [[9.177, 6.084, 10.291], [1.942, 6.809, 11.623], [9.979, 0.824, 5.046], [0.647, 4.388, 8.64], [11.741, 3.66, 6.98], [2.003, 2.723, 9.533], [0.538, 6.983, 7.896], [4.123, 7.384, 4.616], [1.696, 11.092, 9.287], [0.342, 7.203, 6.075], [2.99, 9.625, 11.374], [3.11, 8.343, 6.406], [8.88, 2.829, 4.344], [7.171, 7.844, 2.514], [10.361, 3.816, 8.93], [11.455, 6.383, 11.106], [2.059, 5.87, 7.033], [11.518, 4.027, 4.572]], "N": [[0.823, 10.339, 1.999], [2.059, 0.406, 3.424], [9.651, 11.601, 2.896], [10.151, 7.884, 8.642], [3.358, 9.204, 8.754], [2.388, 9.766, 4.384], [0.834, 7.643, 5.306], [1.155, 9.914, 6.978], [0.608, 8.869, 9.661], [10.443, 9.485, 6.227], [11.915, 11.114, 4.559], [9.183, 3.564, 3.694], [11.543, 1.728, 3.278], [11.822, 6.179, 10.183]], "Si": [[5.28, 6.513, 7.697], [6.597, 0.331, 1.173], [4.121, 10.12, 4.183], [2.233, 7.124, 1.065], [7.567, 3.027, 7.174], [3.739, 0.734, 8.18], [0.538, 8.611, 1.913], [4.434, 4.444, 8.407], [4.665, 6.288, 5.477], [8.39, 10.76, 3.792], [1.597, 1.635, 8.582], [2.377, 3.642, 3.155], [4.435, 4.036, 11.589], [6.094, 3.358, 3.428], [8.75, 5.169, 4.749], [7.17, 11.901, 5.505], [3.22, 0.856, 0.013], [1.908, 8.882, 5.783], [7.587, 8.668, 6.579], [6.975, 10.201, 2.075], [7.783, 5.282, 0.911], [10.805, 0.318, 3.944], [11.559, 9.657, 10.862], [10.33, 2.763, 9.995], [4.017, 7.631, 9.296], [8.626, 9.687, 0.523], [9.798, 6.33, 1.382], [4.529, 10.416, 8.154], [0.105, 11.2, 0.61], [6.398, 6.576, 2.281], [11.493, 0.865, 9.297], [5.632, 7.386, 11.012], [11.408, 4.638, 1.475], [10.957, 3.365, 3.363], [9.275, 8.948, 4.995], [4.566, 7.419, 1.134], [3.102, 4.937, 6.529], [6.484, 10.507, 9.494], [3.71, 10.621, 0.232], [6.209, 2.106, 5.412], [0.208, 7.193, 3.772], [1.695, 9.773, 8.659], [5.554, 11.709, 11.199], [4.766, 9.53, 2.024], [6.458, 5.458, 4.269], [1.005, 1.363, 0.341], [1.315, 10.864, 3.574], [7.499, 8.765, 10.651], [8.741, 7.193, 9.409], [9.081, 4.81, 7.002], [8.533, 0.865, 7.198], [9.799, 11.663, 1.142], [1.289, 5.56, 2.49], [4.609, 1.287, 1.88], [9.878, 6.953, 3.728], [8.059, 3.346, 2.217], [4.341, 3.562, 1.931], [0.891, 4.81, 10.031], [7.56, 6.541, 7.544], [11.704, 10.666, 6.233], [8.479, 1.585, 0.736], [3.753, 0.414, 3.883], [10.165, 10.912, 9.492], [10.893, 0.708, 7.076], [8.166, 0.096, 9.345], [11.916, 3.333, 11.598], [9.634, 9.311, 7.755], [10.571, 8.359, 0.588], [2.365, 3.101, 5.42], [6.44, 5.105, 10.953], [3.154, 5.416, 10.1], [4.67, 1.746, 10.23], [4.035, 1.577, 5.94], [8.158, 2.122, 10.498], [11.765, 7.458, 9.062], [0.495, 2.41, 6.642], [1.209, 1.692, 2.635], [5.685, 10.081, 6.067], [6.424, 3.32, 9.296]]}}, "structure_relaxed_by_dft": {"cubic_cell_side_angstrom": 11.986, "positions_angstrom": {"H": [[9.19, 6.097, 10.33], [1.996, 6.822, 11.597], [9.952, 0.8, 5.074], [0.625, 4.368, 8.645], [11.72, 3.738, 6.9], [1.998, 2.755, 9.511], [0.566, 6.994, 7.887], [4.131, 7.365, 4.617], [1.707, 11.113, 9.304], [0.329, 7.21, 6.095], [3.08, 9.474, 11.387], [3.135, 8.333, 6.409], [8.87, 2.858, 4.37], [7.17, 7.837, 2.526], [10.307, 3.852, 8.965], [11.521, 6.428, 11.126], [2.187, 5.798, 7.09], [11.548, 4.077, 4.554]], "N": [[0.81, 10.347, 1.983], [2.048, 0.405, 3.421], [9.607, 11.653, 2.881], [10.154, 7.9, 8.652], [3.355, 9.178, 8.77], [2.379, 9.765, 4.389], [0.831, 7.645, 5.326], [1.172, 9.937, 6.976], [0.581, 8.9, 9.646], [10.453, 9.494, 6.224], [11.894, 11.12, 4.542], [9.175, 3.578, 3.698], [11.526, 1.759, 3.317], [11.856, 6.203, 10.193]], "Si": [[5.317, 6.5, 7.712], [6.582, 0.29, 1.203], [4.12, 10.115, 4.178], [2.239, 7.122, 1.053], [7.696, 3.087, 7.068], [3.703, 0.708, 8.217], [0.548, 8.612, 1.909], [4.49, 4.393, 8.41], [4.689, 6.285, 5.49], [8.364, 10.787, 3.801], [1.561, 1.664, 8.573], [2.391, 3.628, 3.124], [4.509, 3.943, 11.535], [6.084, 3.385, 3.421], [8.773, 5.225, 4.728], [7.168, 11.929, 5.515], [3.079, 0.744, 0.012], [1.92, 8.876, 5.797], [7.6, 8.66, 6.581], [6.969, 10.155, 2.094], [7.789, 5.291, 0.918], [10.776, 0.337, 3.943], [11.532, 9.665, 10.857], [10.231, 2.769, 9.993], [4.005, 7.583, 9.298], [8.615, 9.68, 0.526], [9.803, 6.351, 1.369], [4.539, 10.394, 8.168], [0.05, 11.213, 0.611], [6.406, 6.556, 2.303], [11.456, 0.881, 9.318], [5.59, 7.386, 11.046], [11.397, 4.656, 1.47], [10.951, 3.398, 3.373], [9.282, 8.986, 4.976], [4.57, 7.388, 1.185], [3.184, 4.848, 6.504], [6.488, 10.474, 9.516], [3.727, 10.552, 0.205], [6.211, 2.132, 5.402], [0.232, 7.194, 3.782], [1.698, 9.791, 8.667], [5.57, 11.671, 11.219], [4.75, 9.514, 2.038], [6.483, 5.46, 4.293], [0.916, 1.374, 0.37], [1.3, 10.858, 3.568], [7.488, 8.732, 10.674], [8.754, 7.194, 9.428], [9.22, 4.88, 6.954], [8.575, 0.877, 7.181], [9.747, 11.676, 1.121], [1.298, 5.556, 2.482], [4.551, 1.207, 1.848], [9.898, 6.992, 3.691], [8.048, 3.349, 2.212], [4.365, 3.503, 1.89], [0.869, 4.794, 10.037], [7.598, 6.54, 7.559], [11.713, 10.677, 6.226], [8.415, 1.595, 0.718], [3.746, 0.409, 3.899], [10.137, 10.931, 9.503], [10.924, 0.734, 7.073], [8.131, 0.092, 9.325], [11.828, 3.325, 11.59], [9.638, 9.327, 7.754], [10.588, 8.365, 0.58], [2.367, 3.054, 5.388], [6.467, 5.146, 10.946], [3.162, 5.313, 10.099], [4.505, 1.64, 10.363], [4.047, 1.557, 5.963], [8.027, 2.109, 10.468], [11.772, 7.465, 9.051], [0.483, 2.473, 6.631], [1.182, 1.696, 2.642], [5.683, 10.086, 6.075], [6.625, 3.564, 9.154]]}}, "run_times": ["melt and quenches on learned NEPs in LAMMPS, and an anneal on PET-MAD-S 1.6, 6 runs (110 to 116 atoms): 2,909 to 6,632 s each on 4 vCPUs (AMD EPYC, Intel Xeon).", "r²SCAN+rVV10 relaxation in VASP, 6 runs (110 to 116 atoms): 461 to 898 s each on 16 vCPUs (AMD EPYC, Intel Xeon).", "r²SCAN response to a field in VASP, 4 runs (110 to 116 atoms): 769 to 3,174 s each on 16 vCPUs (AMD EPYC, Intel Xeon).", "r²SCAN+rVV10 force constants in VASP, 4 runs (110 to 116 atoms): 926 to 1,084 s each on 16 vCPUs (AMD EPYC).", "r²SCAN+rVV10 elastic constants in VASP, 6 runs (110 to 116 atoms): 1,060 to 3,581 s each on 16 vCPUs (AMD EPYC).", "HSE06 levels in VASP, 4 runs (110 to 116 atoms): 128 to 179 s each on 16 vCPUs (AMD EPYC, Intel Xeon).", "r²SCAN optical spectrum in VASP, 4 runs (110 to 116 atoms): 423 to 787 s each on 16 vCPUs (AMD EPYC, Intel Xeon).", "r²SCAN response to a field in VASP (again, by damped steps, as the Born charges had missed their sum rule) (110 atoms): 7,096 s on 16 vCPUs (AMD EPYC)."]}